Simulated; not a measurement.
{"formula": "MgIn6Cl8", "space_group": "R-3", "property": "relaxed structure and formation energy", "method": {"name": "r²SCAN+rVV10", "program": "dft"}, "notes": ["The hull is built from a list of measured and predicted phases of these elements, in the same method. Most of those were relaxed by a learned potential and then loosely by DFT, which in a few left the potential's cell as it was.", "A label such as Cl1 counts that element's sites, in the structure's order.", "The formation energy is relative to hcp Mg, fcc In and Cl₂ molecules.", "Our list of phases has no other structure of this formula, so none was compared.", "The gap of a halide in r²SCAN+rVV10 is typically 25 to 35% too narrow, by our tests."], "caution": "Some of these results are doubtful; see the notes after them.", "structure": {"cell": {"a": 9.291, "c": 17.165}, "sites": [["Mg", "3a", 0, 0, 0], ["In", "18f", 0.0094, 0.4036, 0.912], ["Cl", "6c", 0, 0, 0.2772], ["Cl", "18f", 0.0367, 0.7994, 0.9183]], "relaxed_in": "r²SCAN+rVV10", "before_relaxation": {"source": "a calculated one from the Alexandria database", "space_group": "R-3", "cell": {"a": 9.649, "c": 17.866}, "sites": [["Mg", "3a", 0, 0, 0], ["In", "18f", 0.0286, 0.3959, 0.9218], ["Cl", "6c", 0, 0, 0.3071], ["Cl", "18f", 0.0144, 0.7896, 0.9205]]}}, "values": {"formation_energy_eV_per_atom": -1.227, "energy_above_hull_meV_per_atom": 28, "cohesive_energy_eV_per_atom": 3.11, "band_gap_eV": 2.72, "gap_is_direct": false, "least_direct_gap_eV": 2.73, "density_g_per_cm3": 3.87, "volume_Å3_per_atom": 28.51, "magnetic_order": "none", "dimensions_of_bonding": 3, "is_polar": false, "nearest_neighbours_Å": {"Mg–Cl": 2.49, "In–Cl": 2.82}, "neighbours": {"Mg": "6 Cl at 2.49 Å [MgCl₆ octahedron]", "In": "6 Cl (3 at 2.82 to 3.00 and 3 at 3.38 to 3.56 Å) and 1 In at 3.56 Å [1 more Cl at 3.82 Å]", "Cl1": "3 In at 2.82 Å", "Cl2": "1 Mg at 2.49 Å and 3 In (1 at 2.88, 1 at 3.00 and 1 at 3.38 Å)"}, "lowest_mixture_of_other_formulas": [{"formula": "In7Cl9", "space_group": "Pa-3", "share_of_atoms": 0.593, "formation_energy_eV_per_atom": -1.137, "structure_is_from": "the Materials Project"}, {"formula": "MgInCl3", "space_group": "Pnma", "share_of_atoms": 0.333, "formation_energy_eV_per_atom": -1.744, "structure_is_by_analogy": true}, {"formula": "In", "share_of_atoms": 0.074}], "energy_above_that_mixture_meV_per_atom": 28}, "notes_on_the_results": {"notes": ["DFT reaches this structure both by itself and after a learned potential has taken the relaxation's first steps. No distortion of lower symmetry was looked for, except any that an order of spins or orbitals brings, so the crystal may be unstable against one.", "The crystal's relaxation moved far from the starting structure.", "Through its 6 Cl, Mg shares faces with 6 In, and corners with 12 In. Through its 6 Cl, In shares a face with 1 Mg, edges with 8 In, and corners with 2 Mg and 6 In (In–Cl–In 90 to 173°).", "No moments survive from a start with parallel spins.", "The band gap is indirect, from a point near k = (0.41, 0.19, 0.11) to a point near k = (0.41, 0.07, 0.11). At their nearest, the two edges' k-points lie 0.09 Å⁻¹ apart. The least direct gap lies at a point near k = (0.44, 0.11, 0.17). Here k is in the reciprocal axes of the conventional cell."], "on_the_method": {"known_error": "On compounds with a large volume per atom in our tests, it missed measured formation enthalpies by 0.06 eV per atom and volumes by 1.7% on average. Its competing phases and elements may have used any of our builds. Put on one zero, their energies agreed within 0.13 meV per atom in nine of ten, but about one magnetic run in fifty ended in another state."}}, "run_times": {"relaxation_and_ground_state": ["The learned potential PET-MAD, first guess at the structure, which DFT may not use (15 atoms): 8 s on 4 vCPUs (Intel Xeon).", "r²SCAN+rVV10 single point, 2 runs (15 atoms, 3×3×3 k-mesh, spin-polarised): 10 to 25 s each on 4 vCPUs.", "r²SCAN+rVV10 relaxation, 4 runs (15 atoms): from 6 s (3×3×3 k-mesh, 4 steps) to 11 s (108 k-points, 2 steps) on 16 vCPUs (Intel Xeon), summing to 35 s.", "r²SCAN+rVV10 single point with band energies, 2 runs (15 atoms, 3×3×3 k-mesh): 5 s (bands at 17 k-points) and 8 s (bands at 48 k-points) on 16 vCPUs (Intel Xeon).", "Together these used 16 vCPU-minutes."]}}